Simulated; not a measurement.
{"formula": "Bi2CuSbO6", "space_group": "P2_1/c", "property": "point defect", "of": {"defect": "Sb vacancy"}, "method": {"name": "r²SCAN supercell at one k-point, searched from several starting structures in PBEsol, corrected for its size, and set against HSE06's band edges", "program": "VASP 6.6.1, with our DFT code for the band edges and the permittivity, and pydefect 0.10.1 for the correction"}, "notes": ["Charges from +1 to −5 were calculated, in a supercell of 80 atoms whose images lie 11.1 Å apart. There, at one mean-value k-point, away from Γ, VASP relaxed 41 defect structures with PBEsol, and then, with r²SCAN, the best at each charge that the defect held. A relaxation stops, often at its first step in the second functional, once it is predicted to gain under 4 meV more in the first or 8 meV in the second, and that gain is counted. One that runs out of steps may have up to 50 meV left. The size correction (after Kumagai and Oba) uses a static permittivity of 26 to 196 by axis.", "The remaining notes are on the crystal's structure and ground state.", "r²SCAN binds monovalent Cu in oxides too weakly against divalent Cu and the metal, by about 0.1 eV for each Cu atom in our test against measurement. So it makes Cu₂O unstable against CuO and Cu, though the real one is stable.", "r²SCAN puts Cu's and Ag's filled d levels too high, so such a compound's gap is typically 0.8 to 1.5 eV too narrow, and can close.", "With spin–orbit coupling a gap in r²SCAN is usually too narrow, so it needn't be nearer the real one than the gap without."], "caution": "Some of these results are doubtful; see the notes after them.", "structure": {"cell": {"a": 5.828, "b": 6.482, "c": 9.003, "beta": 126.53}, "sites": [["Bi", "4e", 0.257, 0.0576, 0.756], ["Cu", "2a", 0, 0, 0], ["Sb", "2d", 0.5, 0, 0.5], ["O", "4e", 0.1549, 0.1194, 0.4582], ["O", "4e", 0.3316, 0.7179, 0.4405], ["O", "4e", 0.362, 0.0478, 0.2347]], "relaxed_in": "r²SCAN", "starting_structure": "a calculated one from the Alexandria database"}, "values": {"host_band_gap_eV": 2.88, "stable_charges": [-1, -2, -3, -4, -5], "further_charges_may_be_stable": true, "transition_levels": [{"charges": "-1/-2", "above_valence_band_eV": null, "below_conduction_band_eV": null}, {"charges": "-2/-3", "above_valence_band_eV": null, "below_conduction_band_eV": null}, {"charges": "-3/-4", "above_valence_band_eV": null, "below_conduction_band_eV": null}, {"charges": "-4/-5", "above_valence_band_eV": 1.54, "below_conduction_band_eV": 1.34}], "formation_energy_with_fermi_level_at_valence_band_top_eV": {"-1": null, "-2": null, "-3": null, "-4": 5.84, "-5": 7.38}, "formation_energy_with_fermi_level_in_mid_gap_eV": 0.09, "growth_for_these_energies": {"favours_the_defect": "most", "chemical_potentials_from_elements_at_0_K_eV": {"Sb": -1.94}, "in_equilibrium_with": ["the phases into which the crystal would decompose, in its place", "elemental Cu", "solid Bi₂CuO₄ from the Materials Project", "solid BiSbO₄ from the Materials Project", "solid CuO from the Materials Project"]}, "opposite_growth": {"chemical_potentials_from_elements_at_0_K_eV": {"Sb": -1.88}, "in_equilibrium_with": ["the phases into which the crystal would decompose, in its place", "elemental Cu", "solid Bi₂CuO₄ from the Materials Project", "solid BiSbO₄ from the Materials Project", "solid Bi₃SbO₇ from the Materials Project"], "adds_to_formation_energy_eV": 0.07}, "unpaired_electrons": {"-2": 1, "-3": 2, "-4": 1, "-5": 0}}, "ground_state": {"method": "r²SCAN", "program": "our DFT code", "energy_above_hull_meV_per_atom": 99, "magnetic_order": "none"}, "notes_on_the_results": {"notes": ["Aligned by the mean electrostatic potential, HSE06's valence-band top lies 0.93 eV below r²SCAN's, and its conduction-band bottom 0.17 eV above r²SCAN's, whose gap is 1.78 eV with the supercell's settings. These values leave out spin–orbit coupling, which narrows the ground state's gap by 0.37 eV. Unless it is said below, a deep level stays put while those edges move, so its depth changes by that edge's shift.", "The level (−1/−2) isn't given: a further hole may well be held like the one before it, but this method can't show how deeply. It isn't known whether the defect can turn positive. At a charge of −2 and −3 the hole has a wide orbital made of the band's own states, so that hole's energy is counted from the valence-band top, and moves with it from r²SCAN to HSE06. It isn't clear whether one of its orbitals shifts with a band edge from r²SCAN to HSE06, which leaves its level (−3/−4) unsettled.", "At a charge of −5, its 6 nearest O (at first 1.97 to 2.04 Å away) move by 0.1 to 0.4 Å outwards. At a charge of −4, with one unpaired electron and 73% of the atoms' spin on four Cu, its 6 nearest O (at first 1.97 to 2.04 Å away) move by 0.1 to 0.5 Å outwards. At a charge of −3, with two unpaired electrons and 67% of the atoms' spin on four Cu, its 6 nearest O (at first 1.97 to 2.04 Å away) move by 0.1 to 0.5 Å outwards. At a charge of −2, with one unpaired electron and 63% of the atoms' spin on four Cu, its 6 nearest O (at first 1.97 to 2.04 Å away) move by 0.1 to 0.6 Å outwards.", "These energies put the crystal 99 meV per atom above its competing phases of other formulas, so it is taken as level with them, which narrows the chemical potentials' range or fixes them.", "The following capture's numbers are only for information, and aren't settled, since its level may in truth be shallow. At a charge of −5 the defect can capture a hole from the valence-band top, which frees 1.54 eV. The atoms then move, by 1.6 amu^½ Å in mass-weighted distance, and give 0.39 eV to phonons, so the emission peaks at 1.15 eV. Of that relaxation, 0.28 eV is the correction for the cell's size, mostly for the ions' polarisation beyond it. The motion and its forces are only those within the cell. By the forces that set off that motion, the phonons' mean energy is 35 meV, and so the Huang–Rhys factor is 11. That makes the band 0.28 eV wide at half its height in the cold, and 0.36 eV at 300 K. The two states' parabolas cross 0.84 eV up, which is the classical barrier to capture without light. Any error in HSE06's gap passes into these energies.", "At a charge of +1 at least one starting structure didn't settle, or rearranged the whole cell, and is left out. At a charge of −3 or above, the vacancy's holes can bond the anions around it in many ways. So further starting structures brought those anions together, or moved one towards the empty site. The most promising new structures, if any, were also relaxed in r²SCAN, and count where it finds them clearly lower. A still lower one isn't ruled out. At a charge of −5 the correction for the cell's size is 2.3 eV. It takes the charge as a point, and hasn't been tested here at so high a charge, so what rests on that state is less sure than usual.", "These further numbers aren't settled. By r²SCAN's own states, at −1, −2, −3, −4 and −5, (−1/−2) lies 1.66 eV inside the valence band. A carrier in a wide orbital is counted from its band edge there, and moves with it from r²SCAN to HSE06. The energy of so spread a hole depends on the cell. At its one k-point, the perfect crystal's highest filled level lies 0.00 eV below the valence-band top.", "Whether a charge more positive than −1 is stable isn't known, since that turns on an energy that this method can't give.", "These numbers aren't settled, and are only for information. With the Fermi level at the valence-band top, the formation energy came out at 5.21 eV or less at a charge of 0, 5.23 eV or less at −1, 5.32 eV at −2 and 5.46 eV at −3. A bound isn't a run's energy, but that of the next charge with a weakly bound carrier added. Counted from the valence-band top, the runs put the level (−2/−3) at 0.14 eV and the level (−3/−4) at 0.38 eV.", "O₂ is taken as no richer than at 1000 K and 1 bar, and all else is at 0 K. With the Fermi level less than 1.42 eV below the conduction-band bottom its energy is below zero, so it would form until it had pushed the Fermi level back. No growth is in equilibrium with so unstable a crystal. Its own atoms' chemical potentials are on average 0.10 eV higher than those that are used, and one element's may be many times that, which would shift the formation energies, but not the levels.", "The size correction reaches 2.3 eV, so the energy at a charge of −4 and −5 is less sure. The depth of the level (−4/−5) is nearly all the valence-band top's move to HSE06's and the size correction, so it may in truth be shallow. Each charge's spin was chosen at a k-point that splits degenerate levels, and in PBEsol unless another came close there, so a higher one may be the true one. In such a compound of Bi, HSE06's gap may be too wide as well as too narrow, and the levels' depths err with it. The edges' error also passes into the formation energies of charged states, and of those with a shallow or localised carrier."], "on_the_method": {"known_error": "This sort of defect wasn't checked systematically, but donors' levels deeper than 0.1 eV were 0.4 eV from measured ones on average, and anion vacancies' 0.6 eV; formation energies were 0.5 eV off for Schottky and Frenkel pairs, nearly all in halides, and a like calculation of neutral oxygen vacancies was 0.8 eV off."}}, "run_times": {"this_property": ["Our DFT code, r²SCAN single point (20 atoms, 36 k-points): 15 s on 4 vCPUs (AMD EPYC).", "Our DFT code, HSE06 single point with band energies (20 atoms, 36 k-points, bands at 4 k-points): 81 s on 16 vCPUs (AMD EPYC).", "Our DFT code, r²SCAN single point with band energies (20 atoms, 80 k-points, bands at 4 k-points): 35 s on 4 vCPUs (Intel Xeon).", "Our DFT code, r²SCAN DFPT Γ-point phonons, permittivity and Born charges with their ground state (20 atoms, 54 k-points, further k-points of its own for the field's response): 2.1 min on 16 vCPUs (Intel Xeon).", "Our DFT code, r²SCAN DFPT Γ-point phonons with their ground state (20 atoms, 224 k-points): 2.3 min on 16 vCPUs (AMD EPYC).", "pydefect, finite-size charge corrections, 62 runs: 1 to 5 s each on 4 vCPUs, summing to 2.9 min.", "Its runs, timed or not, include those on the perfect crystal, and any on an element, but not those behind its hull of competing phases."]}}